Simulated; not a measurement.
{"material": "Hf0.5Zr0.5O2 with Ba on 3.12% of the cation sites and compensating vacancies on 1.56% of the O sites, as a (001) film at -2% biaxial strain", "series": ["Hf0.5Zr0.5O2 with 1 X on cation sites and 1 anion vacancy, in a cell of 32 formula units, as a (001) film at -2% strain: the element X changes", "Hf0.5Zr0.5O2 with 1 Ba on cation sites and 1 anion vacancy, in a cell of 32 formula units, as a (001) film: the strain changes", "Fluorite oxides with 1 Ba on cation sites and 1 anion vacancy, in a cell of 32 formula units, as a (001) film at -2% strain: the host changes", "Hf0.5Zr0.5O2 with n Ba on cation sites and n anion vacancies, in a cell of 32 formula units, as a (001) film at -2% strain: the number n changes"], "method": "Plane-wave PAW DFT in our DFT code, with static nuclei, in a neutral periodic cell of 32 formula units, Zr16Hf15BaO63. Structures were searched with the learned potential PET-MAD, which also proposed the steps, and relaxed on r²SCAN+rVV10's forces at the k-point (¼, ¼, ¼). Values in r²SCAN, PBEsol and LDA are each relaxed again in that functional, on its own lattice, and HSE06's are single points on the r²SCAN+rVV10 structures. Energies, gaps and charges are taken on four k-points that include Γ, after a search for lower electronic states, which also tries spin in the main method, and in the others if the gap is narrow. A gap is between the last filled and the first empty level there, a defect's included. The smooth cutoff is centred at 570 eV, or 510 eV in HSE06. The film is a bulk cell with no surfaces, whose plane is held at this strain from the same composition's stress-free polar phase (positive is tensile). It can stretch and shear out of that plane. The polar phase's long axis is a, its polar and spacer layers alternate along b, and its polar axis is c. Space groups are those of the pure oxides. The starting state was tested for a plateau by relaxing its atoms further, towards 0.001 eV/Å, and then its cell if they moved, and any fall of over 0.5 meV per formula unit was kept. The reversed states and any minimum on a route weren't tested so. The cations are in one fixed quasi-random arrangement. Coordinations are Hoppe's effective ones, with their weighted bond lengths. The dopants' and vacancies' sites aren't searched again in the reversed state, so it can differ in energy. Uniform reversal is a climbing elastic band on which the rows of anions along c are held in step, as is the ions' net shift along a and b. The atoms are otherwise free. A barrier is its top over the starting state. That top wasn't tested for a second unstable direction, so a lower way may lie beside it. The polarisation is half the charge that a reversal moves along c, by Berry phases. Those phases, and the images' and the reversed state's energies, are at (¼, ¼, ¼). The steepest slope is the field along c at which the band's own path would run downhill throughout. Nothing is relaxed in a field, so it only estimates the intrinsic coercive field. Real films switch by nuclei and moving walls, at lower fields. The free path holds no atoms, and its barrier depends on the cell's size. It was searched with PET-MAD, on which its way between the saddles rests. The other methods have only the saddle that is highest in the main one.", "known_errors": ["The checks against measurements give mean differences, for r²SCAN+rVV10 unless another method is named. Our marks were set beforehand. A value's is in brackets, and changes between compositions or stresses have to be within 50% of their size, with 80% going the right way.", "The polarisation by the tetragonal route, against spontaneous ones inferred from Y-doped HfO2 films: 12% off on 3 values (mark 20%). This met our marks.", "That polarisation, against √3 times the remanent one of (111) HfO2 films with Ce, Y or Zr: 2.1 times as large on 5 values (mark 20%); the changes are 46% off; 2 of 2 go the right way. This missed our marks. A remanent value counts only the part of a film that is polar and switches.", "The steepest slope of a uniform reversal's energy against its polarisation, on the route where it's least, against the coercive fields along c of (111) HfO2 films with Ce, Y or Zr: 7.7 times as large on 5 values (mark 50%). This missed our marks. Films switch by nuclei and moving walls.", "Barriers have no measured values. Other dopants weren't checked, nor the effects of vacancies or strain.", "VASP's r²SCAN+rVV10 differs by 4% on 22 barriers (of 74 meV per formula unit on average).", "In undoped crystals, on 24 barriers (of 106 meV per formula unit on average), the differences from the RPA are 5% for r²SCAN+rVV10, 7% for r²SCAN, 5% for PBEsol, 9% for LDA and 12% for HSE06.", "The free path is searched twice, the second time harder, and the lower sound one is kept. ", "Our DFT code warns that the Berry phases' mesh is coarse, but 2×2×4 k-points changed 15 polarisations by 0.3% at most.", "Another quasi-random arrangement of the dopants changed 48 uniform barriers by 11% on average, and 37 meV per formula unit at most."], "starting_state": {"r²SCAN+rVV10": {"a_b_c_A": [5.167, 4.942, 5.158], "angles_deg": [90.0, 90.3, 90.0], "volume_per_cation_site_A3": 32.93, "by_element": {"Ba": {"coordination": 6.9, "bond_A": 2.581, "bader_charge_e": 1.52}, "Hf": {"coordination": 6.7, "bond_A": 2.114, "bader_charge_e": 2.72}, "Zr": {"coordination": 6.6, "bond_A": 2.129, "bader_charge_e": 2.68}, "O": {"coordination": 3.3, "bond_A": 2.121, "bader_charge_e": -1.35}}, "mean_anion_shifts_from_fluorite_A": {"tetragonal_along_a": 0.342, "polar_along_c": 0.307, "antipolar_along_c": 0.306}, "mean_stress_in_the_plane_GPa": -9.3}, "gap_eV": {"r²SCAN+rVV10": 4.39, "HSE06": 5.48}}, "uniform_reversal": {"by the tetragonal structure": {"motion": "The threefold oxygens go back through their fluorite sites, and the same layers end polar.", "no_band_to_a_reversed_state": "In r²SCAN+rVV10 the reversed state distorted past our own limits for counting it as that phase, or changed its variant. It ended 0.32 Å rms from the pure polar phase, with 7 atoms over 0.7 Å from its sites, and 42% of the way to the tetragonal phase.", "barrier_to_the_tetragonal_phase_meV_per_formula_unit": {"r²SCAN+rVV10": 60.3, "HSE06": 54.7}, "r²SCAN+rVV10": {"tetragonal_minimum": "yes", "anions'_mean_travel_against_the_cations_A": 0.292, "effective_charge_of_an_anion_over_that_travel_e": -2.03, "images": {"charge_switched_uC_per_cm2": [0.0, 7.3, 14.9, 24.1, 35.6, 45.7, 57.0], "energy_meV_per_formula_unit": [0.0, 9.3, 30.2, 51.2, 60.1, 55.5, 49.4], "largest_force_left_eV_per_A": 0.03}}, "top": {"r²SCAN+rVV10": {"a_b_c_A": [5.167, 4.942, 5.163], "angles_deg": [90.2, 90.6, 90.0], "volume_per_cation_site_A3": 32.95, "by_element": {"Ba": {"coordination": 7.3, "bond_A": 2.557, "bader_charge_e": 1.53}, "Hf": {"coordination": 6.4, "bond_A": 2.107, "bader_charge_e": 2.72}, "Zr": {"coordination": 6.6, "bond_A": 2.136, "bader_charge_e": 2.69}, "O": {"coordination": 3.3, "bond_A": 2.124, "bader_charge_e": -1.36}}, "mean_anion_shifts_from_fluorite_A": {"tetragonal_along_a": 0.27, "polar_along_c": 0.116, "antipolar_along_c": 0.093}, "mean_stress_in_the_plane_GPa": -9.7}, "gap_eV": {"r²SCAN+rVV10": 4.5, "HSE06": 5.64}}}, "with the layers changing roles": {"motion": "The spacer layers turn polar as the polar ones turn into spacers. Halfway is the Pbcn structure, or the tetragonal one where the antipolar shift vanishes.", "barrier_meV_per_formula_unit": {"r²SCAN+rVV10": 80.1, "r²SCAN": 77.1, "PBEsol": 72.4, "LDA": 71.0, "HSE06": 71.9}, "polarisation_uC_per_cm2": {"r²SCAN+rVV10": 55.4, "r²SCAN": 53.6, "PBEsol": 55.5, "LDA": 57.0}, "steepest_slope_as_a_field_there_and_back_MV_per_cm": {"r²SCAN": [13.6, 10.9], "PBEsol": [12.9, 10.3]}, "reversed_state's_energy_meV_per_formula_unit": {"r²SCAN+rVV10": 38.8, "r²SCAN": 35.8, "PBEsol": 35.2, "LDA": 38.1}, "no_field": "In r²SCAN+rVV10 and LDA the band takes another way, or is too irregular for one.", "antipolar_shift_near_halfway_A": {"r²SCAN+rVV10": 0.03, "r²SCAN": 0.03, "PBEsol": 0.03, "LDA": 0.05}, "r²SCAN+rVV10": {"anions'_mean_travel_against_the_cations_A": 0.569, "effective_charge_of_an_anion_over_that_travel_e": -2.03, "images": {"charge_switched_uC_per_cm2": [0.0, 10.3, 22.6, 40.4, 50.5, 41.6, 41.2, 53.0, 68.1, 81.5, 92.0, 101.8, 110.8], "energy_meV_per_formula_unit": [0.0, 16.0, 49.6, 66.9, 65.2, 66.8, 66.9, 64.2, 71.2, 79.9, 71.1, 49.9, 38.8], "largest_force_left_eV_per_A": 0.03}}, "top": {"r²SCAN+rVV10": {"a_b_c_A": [5.167, 4.942, 5.168], "angles_deg": [90.4, 89.5, 90.0], "volume_per_cation_site_A3": 32.99, "by_element": {"Ba": {"coordination": 7.0, "bond_A": 2.531, "bader_charge_e": 1.53}, "Hf": {"coordination": 6.5, "bond_A": 2.111, "bader_charge_e": 2.73}, "Zr": {"coordination": 6.4, "bond_A": 2.124, "bader_charge_e": 2.69}, "O": {"coordination": 3.2, "bond_A": 2.119, "bader_charge_e": -1.35}}, "mean_anion_shifts_from_fluorite_A": {"tetragonal_along_a": 0.277, "polar_along_c": -0.102, "antipolar_along_c": 0.115}, "mean_stress_in_the_plane_GPa": -10.7}, "gap_eV": {"r²SCAN+rVV10": 4.29, "HSE06": 5.4}}}, "across the cation planes": {"motion": "The threefold oxygens go on through a plane of cations, by the Pbcm structure. That moves charge the opposite way to the other two routes.", "barrier_meV_per_formula_unit": {"r²SCAN+rVV10": 124.4, "r²SCAN": 133.8, "PBEsol": 123.9, "LDA": 123.4, "HSE06": 144.9}, "polarisation_uC_per_cm2": {"r²SCAN+rVV10": 62.1, "r²SCAN": 63.2, "PBEsol": 62.5, "LDA": 63.2}, "steepest_slope_as_a_field_there_and_back_MV_per_cm": {"r²SCAN+rVV10": [17.6, 19.5], "r²SCAN": [18.2, 19.8], "PBEsol": [17.8, 20.1], "LDA": [19.3, 21.7]}, "reversed_state's_energy_meV_per_formula_unit": {"r²SCAN+rVV10": 0.6, "r²SCAN": 0.7, "PBEsol": 0.5, "LDA": 0.4}, "r²SCAN+rVV10": {"anions'_mean_travel_against_the_cations_A": 0.654, "effective_charge_of_an_anion_over_that_travel_e": -1.98, "images": {"charge_switched_uC_per_cm2": [0.0, 8.1, 18.5, 32.1, 49.4, 71.5, 81.2, 95.1, 106.9, 116.5, 124.2], "energy_meV_per_formula_unit": [0.0, 9.5, 40.2, 87.0, 118.3, 124.4, 120.1, 87.4, 41.5, 9.8, 0.6], "largest_force_left_eV_per_A": 0.08}}, "top": {"r²SCAN+rVV10": {"a_b_c_A": [5.167, 4.942, 5.131], "angles_deg": [89.6, 89.9, 90.0], "volume_per_cation_site_A3": 32.75, "by_element": {"Ba": {"coordination": 7.2, "bond_A": 2.611, "bader_charge_e": 1.52}, "Hf": {"coordination": 6.3, "bond_A": 2.11, "bader_charge_e": 2.71}, "Zr": {"coordination": 6.2, "bond_A": 2.119, "bader_charge_e": 2.67}, "O": {"coordination": 3.1, "bond_A": 2.107, "bader_charge_e": -1.35}}, "mean_anion_shifts_from_fluorite_A": {"tetragonal_along_a": 0.375, "polar_along_c": 0.678, "antipolar_along_c": 0.673}, "mean_stress_in_the_plane_GPa": -5.3}, "gap_eV": {"r²SCAN+rVV10": 4.11, "HSE06": 5.19}}}}, "easiest_uniform_route": {"r²SCAN+rVV10": "with the layers changing roles", "r²SCAN": "with the layers changing roles", "PBEsol": "with the layers changing roles", "LDA": "with the layers changing roles", "HSE06": "with the layers changing roles"}, "lowest_free_path_found": {"search": "PET-MAD relaxed 8 paths, towards 2 reversed states. The one that was kept, by its r²SCAN+rVV10 top, began as the route across the cation planes, taken by single rows of oxygen. It has 7 high summits in PET-MAD, of which r²SCAN+rVV10 refined 1.", "barrier_meV_per_formula_unit": {"r²SCAN+rVV10": 29.5, "r²SCAN": 29.7, "PBEsol": 28.1, "LDA": 30.7, "HSE06": 31.6}, "PET-MAD": {"deepest_well_on_the_way_under_both_polar_states_meV_per_formula_unit": 29}, "r²SCAN+rVV10": {"barrier_eV_per_cell": 0.94, "barrier_over_the_lowest_uniform_one": 0.37, "rows_of_oxygen_at_the_top": {"under a fifth of the way": 7, "on their way": 1, "over four fifths of the way": 0}}, "top": {"r²SCAN+rVV10": {"a_b_c_A": [5.167, 4.942, 5.171], "angles_deg": [88.9, 90.2, 90.0], "volume_per_cation_site_A3": 33.0, "by_element": {"Ba": {"coordination": 6.9, "bond_A": 2.587, "bader_charge_e": 1.52}, "Hf": {"coordination": 6.5, "bond_A": 2.11, "bader_charge_e": 2.71}, "Zr": {"coordination": 6.5, "bond_A": 2.126, "bader_charge_e": 2.68}, "O": {"coordination": 3.3, "bond_A": 2.116, "bader_charge_e": -1.35}}, "mean_anion_shifts_from_fluorite_A": {"tetragonal_along_a": 0.342, "polar_along_c": 0.377, "antipolar_along_c": 0.383}, "mean_stress_in_the_plane_GPa": -8.5}, "gap_eV": {"r²SCAN+rVV10": 4.41, "HSE06": 5.5}}}, "changes": {"from": "Hf0.5Zr0.5O2 with Ba on 3.12% of the cation sites and compensating vacancies on 1.56% of the O sites, as a (001) film at 0% biaxial strain", "the barrier to uniform reversal with the layers changing roles, in meV per formula unit": {"r²SCAN+rVV10": 12.6, "LDA": 6.2, "HSE06": 13.2, "methods_agree_on_the_sign": "yes among these, but there is no value in r²SCAN and PBEsol", "note": "The other case's record lists a doubt on this."}, "the barrier to uniform reversal across the cation planes, in meV per formula unit": {"r²SCAN+rVV10": -21.2, "r²SCAN": -23.0, "PBEsol": -23.1, "LDA": -20.8, "HSE06": -29.3, "methods_agree_on_the_sign": "yes"}, "the barrier on the lowest free path found, in meV per formula unit": {"r²SCAN+rVV10": 0.1, "r²SCAN": 3.7, "PBEsol": 5.7, "LDA": 2.3, "HSE06": 5.9, "methods_agree_on_the_sign": "too close to tell", "note": "The other case's record lists a doubt on this."}, "the polarisation that reverses across the cation planes, in μC/cm²": {"r²SCAN+rVV10": -1.9, "r²SCAN": -2.2, "PBEsol": -1.6, "LDA": -0.6, "methods_agree_on_the_sign": "yes"}}, "r²SCAN+rVV10_structure_at_the_top_with_the_layers_changing_roles": {"cell_A": [[10.333, 0.0, 0.0], [0.0, 9.883, 0.0], [0.085, -0.069, 10.336]], "fractional_positions": {"Ba": "0.9813 0.9751 0.9969", "Hf": "0.0107 0.9991 0.5327; 0.9909 0.2663 0.7810; 0.0129 0.4897 0.5247; 0.9851 0.7604 0.2842; 0.2607 0.2578 0.5254; 0.2572 0.7578 0.5258; 0.4863 0.2524 0.2740; 0.4947 0.2583 0.7755; 0.5046 0.5006 0.0293; 0.5089 0.4939 0.5289; 0.4914 0.7563 0.2797; 0.7426 0.0213 0.7612; 0.7507 0.2581 0.0317; 0.7630 0.2670 0.5313; 0.7458 0.7454 0.0378", "Zr": "0.9861 0.2451 0.2705; 0.0106 0.4998 0.0363; 0.0173 0.7319 0.7566; 0.2312 0.9944 0.2744; 0.2513 0.0044 0.7689; 0.2547 0.2484 0.0307; 0.2406 0.4985 0.2782; 0.2488 0.4938 0.7856; 0.2619 0.7558 0.0311; 0.5098 0.0032 0.0237; 0.5045 0.9986 0.5241; 0.4980 0.7455 0.7651; 0.7390 0.0065 0.2748; 0.7402 0.4977 0.2834; 0.7499 0.5134 0.7857; 0.7589 0.7639 0.5311", "O": "0.1516 0.1186 0.1368; 0.0761 0.1073 0.3766; 0.1720 0.1013 0.6060; 0.1029 0.1198 0.8463; 0.1028 0.3673 0.1539; 0.1451 0.3682 0.4032; 0.1127 0.3634 0.6485; 0.1446 0.3650 0.9019; 0.1675 0.6044 0.1259; 0.0848 0.6137 0.3837; 0.1559 0.6166 0.6411; 0.1004 0.6088 0.8856; 0.1153 0.8505 0.1623; 0.1385 0.8677 0.4068; 0.1142 0.8681 0.6462; 0.1675 0.8566 0.8836; 0.4073 0.1440 0.1255; 0.3310 0.1461 0.3723; 0.4091 0.1399 0.6338; 0.3499 0.1359 0.8840; 0.3544 0.3866 0.1501; 0.3956 0.3877 0.4026; 0.3619 0.3838 0.6519; 0.3975 0.3831 0.9013; 0.4109 0.6428 0.1348; 0.3350 0.6444 0.3789; 0.4042 0.6346 0.6291; 0.3551 0.6323 0.8849; 0.3580 0.8922 0.1482; 0.3886 0.8863 0.4010; 0.3647 0.8792 0.6467; 0.4214 0.8793 0.8953; 0.6492 0.1179 0.1321; 0.5773 0.1085 0.3735; 0.6527 0.1286 0.6234; 0.5973 0.1264 0.8793; 0.6016 0.3677 0.1502; 0.6423 0.3662 0.4049; 0.6137 0.3801 0.6570; 0.6470 0.3852 0.9042; 0.6525 0.6092 0.1424; 0.5841 0.6138 0.3877; 0.6541 0.6290 0.6451; 0.6063 0.6374 0.9001; 0.5991 0.8638 0.1425; 0.6415 0.8670 0.3984; 0.6136 0.8820 0.6530; 0.7053 0.9000 0.9123; 0.8843 0.1412 0.1412; 0.8278 0.1466 0.3849; 0.9084 0.1452 0.6314; 0.8419 0.1559 0.8745; 0.8516 0.3892 0.1501; 0.8941 0.3877 0.4030; 0.8623 0.3936 0.6553; 0.8946 0.4036 0.9011; 0.9089 0.6402 0.1342; 0.8319 0.6458 0.3827; 0.9084 0.6377 0.6227; 0.8562 0.6750 0.8789; 0.8415 0.8684 0.1676; 0.8905 0.8913 0.4095; 0.8686 0.8878 0.6673"}}, "run_times": ["tighter r²SCAN+rVV10 relaxations of the phases in our DFT code, 6 runs (95 atoms): 62 to 114 s each on 8 vCPUs (AMD EPYC 9755, Intel Xeon).", "one route's r²SCAN+rVV10 relaxations and elastic bands in our DFT code, with starts and steps from PET-MAD, 3 runs (95 atoms): 1,109 to 1,467 s each on 8 vCPUs (AMD EPYC 9755, Intel Xeon 6975P-C).", "a search for paths with PET-MAD, and its r²SCAN+rVV10 saddles in our DFT code, 2 runs (95 atoms): 638 to 1,344 s each on 16 vCPUs (AMD EPYC 9755).", "r²SCAN+rVV10 single points in our DFT code, with a search for lower electronic states and Bader charges (95 atoms): 2,993 s on 8 vCPUs (AMD EPYC 9755).", "the phases, bands and saddle relaxed again in r²SCAN, in our DFT code, with steps from PET-MAD (95 atoms): 2,204 s on 8 vCPUs (AMD EPYC 9755).", "tighter r²SCAN relaxations of the phases in our DFT code (95 atoms): 383 s on 8 vCPUs (AMD EPYC 9755).", "r²SCAN single points in our DFT code, with a search for lower electronic states (95 atoms): 997 s on 8 vCPUs (AMD EPYC 9755).", "the phases, bands and saddle relaxed again in PBEsol, in our DFT code, with steps from PET-MAD (95 atoms): 1,879 s on 8 vCPUs (AMD EPYC 9755).", "tighter PBEsol relaxations of the phases in our DFT code (95 atoms): 248 s on 8 vCPUs (Intel Xeon 6975P-C).", "PBEsol single points in our DFT code, with a search for lower electronic states (95 atoms): 194 s on 8 vCPUs (AMD EPYC 9755).", "the phases, bands and saddle relaxed again in LDA, in our DFT code, with steps from PET-MAD (95 atoms): 1,131 s on 8 vCPUs (AMD EPYC 9755).", "tighter LDA relaxations of the phases in our DFT code (95 atoms): 195 s on 8 vCPUs (AMD EPYC 9755).", "LDA single points in our DFT code, with a search for lower electronic states (95 atoms): 216 s on 8 vCPUs (AMD EPYC 9755).", "HSE06 single points in our DFT code, with a search for lower electronic states (95 atoms): 73 s on one H100.", "r²SCAN+rVV10 single points in our DFT code, with a search for lower electronic states and Berry phases (95 atoms): 1,685 s on 8 vCPUs (AMD EPYC 9755).", "r²SCAN single points in our DFT code, with a search for lower electronic states and Berry phases (95 atoms): 1,413 s on 8 vCPUs (AMD EPYC 9755).", "PBEsol single points in our DFT code, with a search for lower electronic states and Berry phases (95 atoms): 394 s on 8 vCPUs (AMD EPYC 9755).", "LDA single points in our DFT code, with a search for lower electronic states and Berry phases (95 atoms): 418 s on 8 vCPUs (AMD EPYC 9755)."]}